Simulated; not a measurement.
{"formula": "Sr3In2F12", "space_group": "P4/mbm", "property": "Bader charges", "method": {"name": "r²SCAN, with Bader's analysis of the density", "program": "our DFT code", "known_error": "In our tests on over 100 crystals, our DFT code's and VASP's mean charges of an element differed by 0.01 e in the median, and by about 0.3 e at most, in perchlorates, where our DFT code's match a calculation with all the electrons."}, "notes": ["A Bader charge is not an oxidation state: in a salt it's usually smaller, and in an alloy it also counts how the atoms share the space.", "Our own script averages the atoms' charges, and gives any maximum of the density on a bond between two like atoms of a non-metal or metalloid to those atoms.", "The remaining notes are on the crystal's structure and ground state.", "The gap of a halide in r²SCAN is typically 25 to 35% too narrow, by our tests."], "structure": {"cell": {"a": 9.121, "c": 5.453}, "sites": [["Sr", "2a", 0, 0, 0], ["Sr", "4h", 0.1786, 0.6786, 0.5], ["In", "4g", 0.3647, 0.8647, 0], ["F", "4f", 0, 0.5, 0.2384], ["F", "4g", 0.1949, 0.6949, 0], ["F", "16l", 0.0587, 0.2162, 0.264]], "relaxed_in": "r²SCAN", "starting_structure": "a calculated one from the Open Quantum Materials Database"}, "values": {"mean_charges_e": {"Sr": 1.76, "In": 2.19, "F": -0.8}, "mean_basin_volumes_Å3": {"Sr": 16.2, "In": 10.3, "F": 13.1}}, "ground_state": {"method": "r²SCAN", "program": "our DFT code", "energy_above_hull_meV_per_atom": 16, "magnetic_order": "none"}, "run_times": {"this_property": ["Our DFT code, r²SCAN single point with Bader charges (34 atoms, 80 k-points): 36 s on 4 vCPUs (AMD EPYC)."]}}